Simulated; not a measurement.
{"formula": "Tb3Co4Sn13", "space_group": "Pm-3n", "property": "electric field gradients and quadrupole couplings", "method": {"name": "r²SCAN", "program": "our DFT code", "known_error": "In our tests on 74 crystals, 83 quadrupole couplings of various elements lay typically 10% from the measured ones, and within 25% four times in five, though small ones can be far off."}, "notes": ["The gradients are for atoms at rest. Vzz is the tensor's principal value of largest size. A coupling is the size of eQVzz/h, for the isotope's tabulated quadrupole moment Q (Stone, IAEA, INDC(NDS)-0833, 2021). A site's number counts its element's sites in the structure's order.", "Spin–orbit coupling is left out, which can move the gradients at and beside Sn. In our tests it moved some heavy elements' by next to nothing, and Bi's in Bi₂Se₃ by over half.", "In our tests on five metals of lanthanides with 4f in the core, each relaxed in both codes, our DFT code's and VASP's gradients at atoms other than the lanthanide and Pt differed by up to a quarter, and small ones and their asymmetries by more.", "Any hyperfine field from the 4f moments of Tb is left out.", "The remaining notes are on the crystal's structure and ground state.", "Tb is calculated as trivalent, with its 4f electrons held in the core, so their moment and levels are left out. Its PAW file is pslibrary's, regenerated with an added f projector that was set by agreement with VASP.", "r²SCAN puts the magnetic metals Cr, Fe and Co too low in energy beside many of their compounds, so one that has been made can seem unstable, most of all where that element is among its competing phases. r²SCAN puts grey tin, the reference for Sn, about 0.1 eV per atom too far below white tin, the metal (against the real difference in Mehl et al., arXiv:2010.07168). So a metal's formation energy can be about 0.1 eV too high for each Sn atom, as our fit to measured intermetallics also finds, with a wide scatter. That changes its energy above the hull only where elemental Sn is a competing phase.", "The ground state's values with spin–orbit coupling are our DFT code's without it, plus the changes that VASP finds in r²SCAN, since our DFT code can't add it with our PAW files that hold 4f electrons in the core."], "caution": "Some of these results are doubtful; see the notes after them.", "structure": {"cell": {"a": 9.495}, "sites": [["Tb", "6c", 0.25, 0, 0.5], ["Co", "8e", 0.25, 0.25, 0.25], ["Sn", "2a", 0, 0, 0], ["Sn", "24k", 0, 0.1577, 0.304]], "relaxed_in": "r²SCAN", "starting_structure": "a calculated one from the Materials Project"}, "values": {"sites": {"Tb": {"Vzz_1e21_V_per_m2": null}, "Co": {"Vzz_1e21_V_per_m2": 0.75, "asymmetry": 0.0, "Vzz_axis": "along ⟨111⟩", "isotope": "59Co", "quadrupole_coupling_size_MHz": 7.6, "highest_NQR_line_MHz": 1.63}, "Sn1": {"Vzz_1e21_V_per_m2": 0.0}, "Sn2": {"Vzz_1e21_V_per_m2": 20.2, "asymmetry": 0.63}}}, "ground_state": {"method": "r²SCAN", "program": "our DFT code", "energy_above_hull_meV_per_atom": 40, "magnetic_order_without_4f_moments": "none"}, "notes_on_the_results": {"notes": ["In 10²¹ V/m², Vzz comes out as +10.3 (asymmetry 0.00) at Tb. That isn't given as a value, since the 4f electrons are frozen as a round shell, which leaves out their own gradient.", "At Co, a coarser mesh of k-points changes the gradient by 6%.", "Among the atoms of Co, Vzz lies along 4 different directions.", "By Löwdin's projections, Co's d orbitals hold 8.08 electrons, and dxy + dx²−y² − (dxz + dyz)/2 − dz² is +0.04, with z along the axis of Vzz. These counts move charge from anions to cations, so they compare only between sites with like neighbours, and to about 0.03 electron. A positive imbalance makes Vzz more positive, but uneven p orbitals, which aren't counted, often outweigh it.", "At Sn2, a coarser mesh of k-points may change the gradient by up to a quarter, or by 0.04 × 10²¹ V/m² where it is small."]}, "run_times": {"this_property": ["Our DFT code, r²SCAN single point with electric field gradients, 2 runs (40 atoms): 34 s (54 k-points) and 50 s (128 k-points) on 16 vCPUs (Intel Xeon).", "Our DFT code, r²SCAN single point (40 atoms, 108 k-points): 49 s on 16 vCPUs (Intel Xeon).", "Together these used 35 vCPU-minutes."]}}